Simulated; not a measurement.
{"formula": "Sr(ClO3)2", "space_group": "Fdd2", "property": "Seebeck coefficient against doping and temperature", "of": {"carriers": "holes"}, "method": {"name": "Boltzmann equation at a constant relaxation time, on r²SCAN's bands with spin–orbit coupling", "program": "The DFT code and BoltzTraP2 26.3.1", "known_error": "In our only tests with gaps over 1 eV in r²SCAN, on three oxides and TiCoSb, whose gaps reach 2.2 eV, it fell short of all 14 measured coefficients, typically by a third."}, "notes": ["BoltzTraP2 interpolated the bands from 63 k-points that symmetry leaves distinct, and misses further points near the edges by about 2 meV.", "Each mass is that of one parabolic band with as many holes and the same conductivity or Seebeck coefficient.", "The values without an axis are for grains of all orientations side by side.", "While one sign of carrier conducts, the coefficient depends on how the relaxation time changes with energy, and not on its length. The second set of values has scattering in proportion to the density of states, which in doped crystals missed measurements by more, nearly always falling short, and sometimes had the wrong sign.", "Doping only moves the Fermi level in the static crystal's bands, which is crude at 10²¹ per cm³. Phonon drag and polarons are left out, and whether the crystal can be so doped or so heated isn't calculated.", "The remaining notes are on the crystal's structure and ground state.", "The gap in r²SCAN is typically 20 to 30% too narrow, by our tests."], "caution": "Some of these results are doubtful; see the notes after them.", "structure": {"cell": {"a": 11.528, "b": 12.619, "c": 7.466}, "sites": [["Sr", "8a", 0, 0, 0], ["Cl", "16b", 0.0533, 0.2309, 0.6862], ["O", "16b", 0.0116, 0.368, 0.231], ["O", "16b", 0.0407, 0.1927, 0.1297], ["O", "16b", 0.1224, 0.2088, 0.5243]], "relaxed_in": "r²SCAN", "starting_structure": "a calculated one from the Materials Project"}, "values": {"net_doping_per_cm3": [1e+18, 1e+19, 1e+20, 1e+21], "seebeck_coefficient_microvolt_per_K": {"300 K": [782, 584, 386, 194], "600 K": [833, 635, 436, 237], "900 K": [857, 658, 460, 260]}, "seebeck_coefficient_with_scattering_by_density_of_states_microvolt_per_K": {"300 K": [732, 534, 338, 157], "600 K": [818, 619, 421, 226], "900 K": [857, 659, 460, 263]}, "seebeck_coefficient_by_axis_microvolt_per_K": {"a": {"300 K": [760, 562, 364, 174], "600 K": [815, 617, 419, 220], "900 K": [841, 642, 444, 244]}, "b": {"300 K": [805, 606, 408, 210], "600 K": [849, 651, 452, 252], "900 K": [871, 673, 474, 275]}, "c": {"300 K": [807, 609, 411, 216], "600 K": [845, 646, 448, 247], "900 K": [861, 663, 464, 264]}}, "conductivity_over_relaxation_time_1e18_per_ohm_m_s": {"300 K": [0.0034, 0.034, 0.34, 3.2], "600 K": [0.0024, 0.024, 0.24, 2.3], "900 K": [0.0018, 0.018, 0.18, 1.8]}, "conductivity_over_relaxation_time_by_axis_1e18_per_ohm_m_s": {"a": {"300 K": [0.0053, 0.053, 0.52, 4.5], "600 K": [0.0032, 0.032, 0.32, 2.9], "900 K": [0.0022, 0.022, 0.22, 2.1]}, "b": {"300 K": [0.0032, 0.032, 0.32, 3.1], "600 K": [0.0026, 0.026, 0.26, 2.5], "900 K": [0.0021, 0.021, 0.21, 2.0]}, "c": {"300 K": [0.0018, 0.018, 0.18, 1.8], "600 K": [0.0015, 0.015, 0.15, 1.4], "900 K": [0.0012, 0.012, 0.12, 1.1]}}, "fermi_level_below_the_valence_band_top_eV": {"300 K": [-0.18, -0.12, -0.06, 0.01], "600 K": [-0.41, -0.29, -0.17, -0.05], "900 K": [-0.65, -0.48, -0.3, -0.11]}, "conductivity_mass_in_electron_masses": {"300 K": [8.2, 8.2, 8.3, 8.9], "600 K": [12, 12, 12, 12], "900 K": [15, 15, 15, 16]}, "seebeck_mass_in_electron_masses": {"300 K": [9.4, 9.4, 9.3, 9.1], "600 K": [7.0, 7.0, 6.9, 6.6], "900 K": [5.6, 5.5, 5.5, 5.3]}, "highest_power_factor_over_relaxation_time_1e10_W_per_m_K2_s": {"300 K": 12, "600 K": 13, "900 K": 12}, "doping_at_that_power_factor_per_cm3": {"300 K": 1e+21, "600 K": 1e+21, "900 K": 1e+21}, "seebeck_coefficient_at_that_power_factor_microvolt_per_K": {"300 K": 194, "600 K": 237, "900 K": 260}, "gap_of_these_bands_eV": 5.83}, "ground_state": {"method": "r²SCAN", "program": "dft", "energy_above_hull_meV_per_atom": 115, "magnetic_order": "none"}, "notes_on_the_results": {"notes": ["The holes are so heavy that they may hop rather than move in bands, which the calculation assumes.", "The bands have a gap of 5.83 eV, against a gap of 5.83 eV without spin–orbit coupling.", "Within 0.3 eV of their top, the valence bands have maxima at Γ (one valley), at Γ (one valley, 0.03 eV lower), at the zone-boundary point k = (0, 1, 0) (one valley, 0.09 eV lower), at a point near k = (0.01, 0.57, 0.01) (2 valleys, 0.18 eV lower) and further off at other points. Here k is in the reciprocal axes of the conventional cell. Valleys with a barrier of under 15 meV between them count as one.", "The highest power factor is sought among the dopings of 10¹⁷ to 10²¹ per cm³ that give the coefficient the carriers' own sign, and leave the Fermi level within 0.5 eV of the gap. At 300, 600 and 900 K it is still rising at one of those limits."]}, "run_times": {"this_property": ["r²SCAN+SOC single point with band energies, 2 runs (18 atoms, 32 k-points): 39 s (bands at 40 k-points) and 56 s (bands at 63 k-points) on 16 vCPUs (Intel Xeon).", "BoltzTraP2, band interpolation and Boltzmann transport (18 atoms, 36 bands, 63 irreducible k-points): 12 s on 4 vCPUs (AMD EPYC).", "BoltzTraP2, band interpolation and search for valleys (18 atoms, 36 bands, 63 irreducible k-points): 4 s on 4 vCPUs (AMD EPYC).", "Together these used 26 vCPU-minutes."]}}